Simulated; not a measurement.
{"formula": "SrPd3AuIn", "space_group": "P-6m2", "property": "optical response and colour of a metal", "method": {"name": "r²SCAN", "program": "dft", "known_error": "In our tests on 21 metals, its reflectance near 633 nm missed the measured one by 4 percentage points in the median, but by 19 to 28 in copper, TiN and AuAl₂, and in an earlier test by 38 in VN."}, "notes": ["The spectrum is that of independent particles, without local fields or spin–orbit coupling. The free electrons' damping isn't calculated, but taken as 0.1 eV. The transitions between bands are smeared by 0.1 eV, and their lifetimes, which would smooth peaks and dips, are left out.", "A reflectance is a flat surface's at normal incidence, and the colour is that of its mirror reflection in daylight. They and ε are means over polarisations. The film is free-standing and has that mean ε, and the sunlight is AM1.5G. The sphere is far smaller than the wavelength, and a value for a range is a mean over photon energy.", "The lowest plasmon is taken as the first energy at which ε₁ rises through zero with an ε₂ under 2, or under 5 if that zero is sharp. The strongest peak of energy loss can lie far higher."], "values": {"unscreened_plasma_energy_of_free_electrons_eV": 4.67, "least_unscreened_plasma_energy_over_polarisations_eV": 3.4, "polarisation_of_plasmon_and_onset": "along c", "lowest_plasmon_eV": 7.12, "interband_onset_eV": null, "reflectance_percent": {"450 nm": 53, "550 nm": 58, "633 nm": 58, "650 nm": 57}, "permittivity_at_633_nm": {"ε1": -5.2, "ε2": 16}, "interband_ε2": {"0.5 eV": 64, "0.75 eV": 22, "1 eV": 19, "1.25 eV": 23, "1.5 eV": 21, "2 eV": 15, "3 eV": 8.4, "5 eV": 4.9}, "plasmonic_quality_−ε1/ε2_at_633_nm": 0.33, "colour_CIELAB": {"L*": 80, "a*": -1, "b*": 4, "C*": 4}, "sunlight_absorbed_by_an_opaque_piece_percent": 40, "daylight_through_a_10_nm_film_percent": 31, "width_of_hyperbolic_range_eV": 0.0, "absorption_of_a_small_sphere_in_water_um2_per_um3": {"400 to 700 nm": 21, "700 to 1350 nm": 5.8}, "mean_interband_ε2_from_800_to_2500_nm": 25}, "structure": {"cell": {"a": 5.727, "c": 4.316}, "sites": [["Sr", "1a", 0, 0, 0], ["Pd", "3k", 0.5001, 0.4999, 0.5], ["Au", "1c", "1/3", "2/3", 0], ["In", "1e", "2/3", "1/3", 0]], "relaxed_in": "r²SCAN", "starting_structure": "a calculated one from the Open Quantum Materials Database"}, "ground_state": {"method": "r²SCAN", "program": "dft", "energy_above_hull_meV_per_atom": 31, "magnetic_order": "none"}, "notes_on_the_results": {"notes": ["The free electrons' plasma energy is 4.67 eV (3.4 across c and 6.5 along c). The plasmon is given for light polarised along c, where the crystal conducts best. With the transitions between bands, the lowest plasmon lies at 7.12 eV, where that polarisation's ε₁ rises through zero and ε₂, with the free electrons' part, is 1.7. By axis, the lowest plasmons are: none under 8 eV (a zero at 0.83 eV is too damped) across c and 7.12 eV along c.", "For light polarised along c, the ε₂ of the transitions between bands is already over 1 at 0.3 eV, the lowest energy that is looked at, so no onset is given. A clear window, in which it stays under 1 just above the plasmon, is looked for only where the plasmon lies under 5 eV.", "At 633 nm, by axis, ε is 1.1 + 16i across c and −18 + 16i along c. Depending on the polarisation, it reflects 49% across c and 75% along c, a contrast of 26 points.", "The absorption of a small sphere of it in water has no strong, clear peak between 0.5 and 5 eV, but rises to 86 μm² per μm³ by 5 eV. The sphere's plasmon needs ε₁ near −3.5 and a small ε₂.", "From 5.88 eV to 6.98 eV, ε₁ is negative for one polarisation and positive for another, and that is the widest of several such stretches. But to count as hyperbolic it has to be larger in size than ε₂ in both, and no such range is 0.05 eV wide. Within that stretch it comes nearest at 6.36 eV, where ε is 0.44 + 3.7i across c and −1.2 + 2.4i along c."]}, "run_times": {"this_property": ["r²SCAN single point with independent-particle optics (6 atoms, 640 k-points, 106 bands, k·p interpolation between the k-points): 70 s on 4 vCPUs (AMD EPYC)."]}}